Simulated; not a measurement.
{"formula": "NbW", "space_group": "Cmmm", "property": "relaxed structure and formation energy", "method": {"name": "r²SCAN", "program": "dft", "known_error": "On alloys and other crystals with few anions or none in our tests, it missed measured formation enthalpies by 0.05 eV per atom and volumes by 1.5% on average. Its competing phases and elements may have used one too. Put on one zero, their energies agreed within 0.13 meV per atom in nine of ten, but about one magnetic run in fifty ended in another state."}, "notes": ["A learned potential took the relaxation's first steps, and DFT finished it. No distortion of lower symmetry was looked for, except any that an order of spins or orbitals brings, so the crystal may be unstable against one.", "The values with spin–orbit coupling rest on a further run, with no atom moved. All the others leave it out.", "The hull is built from a list of measured and predicted phases of these elements, in the same method. Most of those were relaxed by a learned potential and then loosely by DFT, which in a few left the potential's cell as it was.", "In our tests the cohesive energies of 22 transition metals missed by 0.4 eV per atom on average, and a compound carries its elements' errors in proportion.", "The states at the Fermi level are averaged over about 0.1 eV.", "The formation energy is relative to bcc Nb and bcc W.", "The relaxed crystal is itself among the listed phases, one from the Materials Project."], "caution": "Some of these results are doubtful; see the notes after them.", "structure": {"cell": {"a": 3.218, "b": 4.546, "c": 4.579}, "sites": [["Nb", "2a", 0, 0, 0], ["W", "2c", 0.5, 0, 0.5]], "relaxed_in": "r²SCAN", "before_relaxation": {"source": "a calculated one from the Materials Project", "space_group": "Cmmm", "cell": {"a": 3.235, "b": 4.547, "c": 4.598}, "sites": [["Nb", "2a", 0, 0, 0], ["W", "2c", 0.5, 0, 0.5]]}}, "values": {"formation_energy_eV_per_atom": -0.041, "energy_above_hull_meV_per_atom": 18, "cohesive_energy_eV_per_atom": 7.24, "band_gap_eV": 0.0, "states_at_fermi_level_per_eV_per_atom": 0.6, "unenhanced_sommerfeld_coefficient_mJ_per_K2_per_mol_of_atoms": 1.42, "density_g_per_cm3": 13.72, "volume_Å3_per_atom": 16.75, "magnetic_order": "none", "formation_energy_with_spin_orbit_eV_per_atom": -0.033, "band_gap_with_spin_orbit_eV": 0.0, "states_at_fermi_level_with_spin_orbit_per_eV_per_atom": 0.6, "dimensions_of_bonding": 3, "is_polar": false, "nearest_neighbours_Å": {"Nb–Nb": 2.78, "W–W": 2.78}, "neighbours": {"Nb": "6 Nb (4 at 2.78 and 2 at 3.22 Å) and 8 W (4 at 2.80 and 4 at 3.23 Å)", "W": "6 W (4 at 2.78 and 2 at 3.22 Å) and 8 Nb (4 at 2.80 and 4 at 3.23 Å)"}, "lowest_mixture_of_other_formulas": [{"formula": "Nb4W3", "space_group": "R-3m", "share_of_atoms": 0.7, "formation_energy_eV_per_atom": -0.044, "structure_is_from": "OQMD"}, {"formula": "NbW2", "space_group": "I4/mmm", "share_of_atoms": 0.3, "formation_energy_eV_per_atom": -0.06, "structure_is_from": "Alexandria"}], "energy_above_that_mixture_meV_per_atom": 8}, "notes_on_the_results": {"notes": ["The crystal lies 18 meV per atom above another structure of this formula, one from OQMD in space group Fd-3m. That structure has a formation energy of −0.058 eV per atom and 16.8 Å³ per atom, and is listed with 4 atoms in its primitive cell. On its own mesh of k-points, that structure's gap is zero in r²SCAN.", "No lower state came from starting with parallel spins."]}, "run_times": {"relaxation_and_ground_state": ["The learned potential PET-MAD, first guess at the structure, which DFT may not use (2 atoms): 9 s on 4 vCPUs (Intel Xeon).", "r²SCAN single point, 4 runs (2 atoms): from 3 s (256 k-points, spin-polarised) to 8 s (1,792 k-points, spin-polarised, light settings) on 4 vCPUs, summing to 22 s.", "r²SCAN relaxation, 2 runs (2 atoms): 10 s (2,916 k-points, 7 steps) and 33 s (6,912 k-points, 6 steps) on 4 vCPUs (Intel Xeon 6975P-C).", "r²SCAN single point with band energies (2 atoms, 1,372 k-points, bands at 900 k-points): 6 s on 4 vCPUs (Intel Xeon 6975P-C).", "r²SCAN single point with density of states (2 atoms, 4,860 k-points): 15 s on 4 vCPUs (Intel Xeon Platinum 8375C).", "r²SCAN+SOC single point with density of states (2 atoms, 4,860 k-points): 39 s on 4 vCPUs (Intel Xeon Platinum 8488C).", "Together these used 8.9 vCPU-minutes."]}}